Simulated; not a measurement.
{"formula": "FeCO3", "space_group": "R-3c", "property": "the elastic constants, and the bulk, shear and Young's moduli", "method": {"name": "small strains, starting from the crystal as relaxed in rVV10", "program": "VASP 6.6.1", "run_in": "rVV10", "as_run": ["VASP strained the relaxed crystal, in rVV10."], "in_general": "The cell is strained slightly along each independent direction, its atoms are relaxed, and the elastic constants are read from the stresses, in the ground state's own method and magnetic order. The moduli are Hill's means for a dense polycrystal at 0 K. They say how a perfect crystal gives at first, and nothing of when it yields or breaks. Our DFT code, VASP or ABINIT gives the forces and stresses, and our own scripts fit the constants to them. Outside our DFT code they also relax the atoms, and they correct VASP's stress for its cutoff."}, "notes": ["VASP strained the relaxed crystal, in rVV10."], "structure": {"cell": {"a": 4.725, "c": 15.304}, "sites": [["Fe", "6b", 0, 0, 0], ["C", "6a", 0, 0, 0.25], ["O", "18e", 0.2752, 0, 0.25]], "relaxed_in": "rVV10", "starting_structure": "a measured one from the Crystallography Open Database"}, "values": {"bulk_modulus_in_GPa": null, "shear_modulus_in_GPa": null, "Young's_modulus_in_GPa": null}, "notes_on_the_results": {"notes": ["Stiffness: no result. A strained cell's calculation didn't finish."]}, "run_times": {"this_calculation": ["The learned potential PET-OMat, finite-difference Hessian to precondition DFT's relaxation, 7 runs (20 atoms): 8 to 10 s each on 4 vCPUs (AMD EPYC), summing to 63 s.", "VASP, rVV10 relaxation in a fixed cell for the elastic constants, 5 runs (20 atoms, 960 k-points, spin-polarised): from 1.9 h to 6.6 h (both of those: 3 steps) on 32 vCPUs, summing to 20 h.", "VASP, rVV10 relaxation in a fixed cell for the elastic constants, unfinished (20 atoms, 960 k-points, spin-polarised): 5.0 h on 32 vCPUs (AMD EPYC).", "Together these used 811 vCPU-hours."]}}